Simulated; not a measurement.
{"material": "amorphous SiO₂/largely crystalline HfO₂ with an oxide layer of 75% Sr and 25% B", "family": "dipole layers between amorphous silica and largely crystalline hafnia", "design": {"dopant": "B", "codopant": "Sr", "share": 75}, "added_cations_1e14_per_cm2": {"B": 1.81, "Sr": 5.44}, "method": "Learned potentials made this structure. NEP89 quenched the two films, and PET-MAD relaxed them, and then, with every mass set to 25 u, melted the middle of the stack at 5000 K, held it at 3200 K for 4.5 ps, cooled it to 1400 K in 9 ps and then to 100 K, and relaxed it. r²SCAN at 500 eV (PAW, Γ point, dipole correction) then relaxed it for up to 12 steps, towards 0.12 eV/Å. Atoms tagged 0 stayed where the potentials put them, and those tagged 2 moved as one body. The undoped stacks' and crystalline oxides' values were calculated beforehand in the DFT code, with the same PAW files. A threshold shift is the vacuum step of a blank, which is the same stack with a layer of HfO₂, less this stack's.", "check_against_measurements": "This method missed its check: for six elements, differences between mean shifts were 0.32 V off, where 0.25 was allowed and predicting no change gives 0.44. That supports a large change's direction, and not its size. The other quantities are unchecked. No measured shift was compared for B. Measured with Sr alone, in other stacks: the most negative of five caps of unknown dose (Kirsch et al., Applied Physics Letters, 2008), whose shifts were 0.25 to 0.6 V in size (Sivasubramani et al., VLSI Symposium 2007).", "limits": "There is no silicon channel, gate metal or fixed charge, and the layer was put at the interface by hand. The potentials have no explicit long-range electrostatics. PET-MAD's energies favour large dipoles more than r²SCAN's do, so it probably exaggerates differences between layers. The slab's free faces can set its gap. The melt's height is fixed by an assumed volume for each oxide, which the added thickness mostly repeats.", "note": "This is one small glass. Its step scatters from glass to glass by 0.6 to 1.2 V, depending on the layer, so only the mean of many is a prediction. A state's shares are as the DFT code divides it among the atoms, and another division would give other shares.", "zero_of_the_shifts": "The blank only adds HfO₂ to HfO₂, which should shift nothing, yet its vacuum step lies 0.26 ± 0.05 V from that of the stack with no layer, for an unknown cause. So the zero of these shifts is unsure by about that much, and those from the blank were mostly more negative than the measured ones.", "threshold_shift_of_all_cells_V": {"mean": -0.932, "standard_error": 0.089, "cells": 127, "mean_from_the_stack_with_no_layer": -0.661}, "r2SCAN": {"vacuum_step_hafnia_less_silica_eV": 2.122, "slab_gap_eV": 2.142, "highest_filled_state_shares": {"O": 0.95, "Si": 0.0, "Hf": 0.04, "Sr": 0.0, "B": 0.0}, "lowest_empty_state_shares": {"O": 0.7, "Si": 0.18, "Hf": 0.0, "Sr": 0.12, "B": 0.0}, "threshold_shift_V": -4.121, "largest_force_left_eV_per_angstrom": 0.116, "dopants": {"B": {"effective_coordination_number": 2.98, "oxygen_bond_angstrom": 1.368, "share_of_its_oxygens_on_Si": 0.0, "share_of_its_oxygens_on_Hf": 1.0}, "Sr": {"effective_coordination_number": 5.45, "oxygen_bond_angstrom": 2.542, "share_of_its_oxygens_on_Si": 0.5, "share_of_its_oxygens_on_Hf": 0.57}}, "Si_O_Si_bridges": 43, "oxygens_on_one_Si": 10, "O_O_bonds": 0}, "HSE06_on_that_structure": {"vacuum_step_hafnia_less_silica_eV": 2.118, "slab_gap_eV": 3.05}, "structure_from_the_learned_potentials": {"cell_angstrom": [10.5, 10.5, 29.0], "elements": "O O O O Si O O Si O O O Si O O Si O O Si O O O O O O O O O O Si O Si O Si O O Si O Si O O O O Si O Si O O Si O O Si Si Si O O Si O O O O O Si Si O Si Si O Si Si Si O O O O O O O O O O O Hf Hf O Hf Hf O O O O O O O O O O O O O Hf O Hf O Hf O O O Hf O O O O Hf O O O O O Hf O Hf O Hf Hf Hf Hf Hf Hf Hf Hf O O O Hf Hf O O Hf O O O Hf O Hf O Sr Sr B Sr O B O O O O Sr O Sr O O Sr", "tags": "10111101010011110011001101001001100010001001010101010111000000010100100111211111222121211122212122222212121112221111221211211111212212222222111211111111111111111", "positions_angstrom": [[0.805, 1.988, 9.792], [8.316, 8.392, 5.442], [5.459, 4.186, 11.619], [5.095, 0.625, 15.373], [3.544, 0.542, 15.089], [7.591, 4.706, 12.917], [6.318, 6.711, 5.264], [6.385, 3.63, 12.912], [1.421, 1.264, 5.518], [6.312, 0.651, 10.312], [6.534, 1.057, 5.943], [5.37, 5.598, 5.956], [5.099, 8.801, 10.089], [4.584, 5.094, 9.479], [8.161, 7.122, 10.735], [10.321, 2.529, 12.233], [9.181, 1.003, 5.584], [1.27, 0.757, 8.815], [7.702, 10.154, 12.557], [8.712, 1.288, 10.551], [0.269, 9.429, 5.718], [5.67, 9.144, 5.75], [8.572, 7.096, 12.299], [3.203, 7.3, 9.254], [2.613, 5.385, 7.559], [6.756, 6.273, 10.53], [7.86, 4.992, 8.12], [8.038, 2.604, 7.301], [5.326, 5.599, 10.863], [3.978, 0.631, 5.719], [2.709, 4.539, 6.174], [9.273, 6.247, 9.938], [3.855, 7.9, 10.633], [3.137, 3.019, 6.472], [5.168, 0.045, 8.016], [8.206, 8.943, 8.343], [1.398, 9.958, 9.738], [0.126, 0.5, 6.101], [1.202, 4.577, 5.582], [2.591, 0.856, 7.888], [0.899, 3.372, 14.668], [9.595, 8.329, 7.764], [6.825, 8.054, 6.025], [4.371, 6.681, 11.567], [2.78, 1.459, 6.387], [3.703, 0.461, 10.372], [8.992, 4.563, 5.78], [7.953, 6.15, 13.604], [10.44, 6.802, 5.79], [6.959, 2.267, 12.18], [10.389, 5.257, 6.263], [2.359, 10.218, 11.054], [3.793, 6.082, 8.399], [1.622, 0.483, 12.188], [9.251, 3.633, 9.903], [7.475, 0.81, 11.569], [3.939, 5.173, 5.287], [8.042, 10.459, 7.777], [7.034, 8.044, 7.654], [0.086, 0.824, 7.714], [4.993, 6.322, 7.356], [9.786, 8.22, 6.149], [7.77, 4.099, 6.77], [8.118, 8.579, 9.941], [9.235, 4.966, 8.989], [5.043, 10.362, 9.661], [6.305, 4.276, 6.112], [5.329, 0.082, 6.393], [9.988, 2.331, 10.707], [7.97, 1.132, 6.665], [10.423, 5.112, 7.897], [2.824, 8.731, 11.502], [2.508, 7.592, 16.448], [9.619, 3.726, 20.048], [5.777, 7.172, 23.682], [9.84, 7.22, 20.05], [4.787, 8.79, 17.845], [6.819, 7.075, 14.184], [4.595, 10.416, 20.065], [0.331, 0.21, 14.991], [8.54, 1.92, 21.92], [1.82, 8.917, 23.308], [4.406, 0.168, 22.209], [1.545, 5.7, 15.407], [9.653, 3.67, 22.209], [3.423, 7.179, 18.33], [5.818, 5.415, 21.726], [9.999, 5.686, 17.645], [7.088, 5.01, 17.382], [0.641, 7.927, 15.124], [8.219, 7.166, 23.734], [2.967, 0.168, 23.733], [3.291, 5.419, 21.921], [2.33, 1.572, 19.111], [0.526, 7.17, 23.68], [1.719, 6.934, 19.316], [5.777, 3.668, 23.684], [0.569, 8.916, 21.723], [2.968, 3.668, 23.736], [1.819, 5.418, 23.308], [8.218, 0.167, 23.732], [7.072, 8.917, 23.31], [9.419, 1.499, 17.991], [1.82, 1.916, 23.308], [10.361, 9.142, 17.647], [0.568, 5.419, 21.722], [10.29, 0.146, 20.039], [0.61, 8.815, 19.548], [2.28, 9.315, 18.439], [3.29, 1.919, 21.92], [8.542, 8.917, 21.919], [8.539, 5.419, 21.918], [5.948, 8.756, 19.616], [4.47, 7.281, 20.036], [0.454, 3.131, 17.471], [7.843, 0.255, 15.841], [8.218, 3.67, 23.736], [5.818, 1.91, 21.726], [1.483, 9.476, 16.244], [0.567, 1.909, 21.724], [10.32, 4.619, 15.769], [2.951, 1.758, 14.176], [7.07, 1.916, 23.31], [3.415, 3.512, 18.78], [0.953, 1.622, 13.735], [0.332, 5.426, 19.55], [0.418, 2.091, 19.513], [8.122, 6.58, 17.627], [4.405, 3.669, 22.212], [3.756, 0.362, 18.345], [2.968, 7.168, 23.734], [5.818, 8.916, 21.726], [3.594, 5.228, 17.714], [9.656, 0.169, 22.207], [7.07, 5.418, 23.31], [3.29, 8.918, 21.919], [0.527, 3.67, 23.678], [4.405, 7.17, 22.209], [5.778, 0.169, 23.682], [0.526, 0.168, 23.68], [4.541, 2.185, 17.739], [8.519, 10.088, 17.478], [4.661, 3.752, 20.148], [9.656, 7.169, 22.207], [7.917, 8.246, 16.608], [3.31, 3.997, 15.193], [6.598, 2.356, 16.19], [9.771, 2.512, 17.131], [6.732, 3.004, 9.692], [2.671, 0.656, 16.525], [1.546, 7.032, 15.608], [9.122, 5.799, 14.688], [7.171, 10.123, 18.859], [1.659, 3.936, 19.691], [3.058, 9.544, 14.731], [5.704, 8.797, 15.448], [5.572, 3.516, 14.244], [6.895, 4.525, 19.794], [9.019, 3.033, 16.132], [7.171, 7.155, 19.25], [8.999, 9.067, 14.264]]}, "structure_after_r2SCAN": {"cell_angstrom": [10.5, 10.5, 29.0], "elements": "O O O O Si O O Si O O O Si O O Si O O Si O O O O O O O O O O Si O Si O Si O O Si O Si O O O O Si O Si O O Si O O Si Si Si O O Si O O O O O Si Si O Si Si O Si Si Si O O O O O O O O O O O Hf Hf O Hf Hf O O O O O O O O O O O O O Hf O Hf O Hf O O O Hf O O O O Hf O O O O O Hf O Hf O Hf Hf Hf Hf Hf Hf Hf Hf O O O Hf Hf O O Hf O O O Hf O Hf O Sr Sr B Sr O B O O O O Sr O Sr O O Sr", "tags": "10111101010011110011001101001001100010001001010101010111000000010100100111211111222121211122212122222212121112221111221211211111212212222222111211111111111111111", "positions_angstrom": [[0.84, 2.028, 9.736], [8.316, 8.392, 5.442], [5.666, 4.312, 11.586], [5.618, 1.058, 14.796], [4.058, 0.958, 14.565], [7.954, 4.863, 12.715], [6.318, 6.711, 5.264], [6.717, 3.829, 12.821], [1.421, 1.264, 5.518], [6.34, 0.718, 10.296], [6.534, 1.057, 5.943], [5.37, 5.598, 5.956], [5.1, 8.847, 10.096], [4.614, 5.117, 9.48], [8.19, 7.211, 10.69], [10.467, 2.743, 12.155], [9.181, 1.003, 5.584], [1.27, 0.757, 8.815], [7.639, 10.175, 12.54], [8.853, 1.231, 10.609], [0.269, 9.429, 5.718], [5.67, 9.144, 5.75], [8.674, 7.343, 12.195], [3.229, 7.325, 9.227], [2.613, 5.385, 7.559], [6.762, 6.433, 10.454], [7.86, 4.992, 8.12], [8.038, 2.604, 7.301], [5.386, 5.696, 10.84], [3.978, 0.631, 5.719], [2.709, 4.539, 6.174], [9.256, 6.273, 9.892], [3.852, 7.939, 10.626], [3.137, 3.019, 6.472], [5.168, 0.045, 8.016], [8.206, 8.943, 8.343], [1.407, 9.959, 9.722], [0.126, 0.5, 6.101], [1.202, 4.577, 5.582], [2.591, 0.856, 7.888], [1.379, 3.803, 14.424], [9.595, 8.329, 7.764], [6.825, 8.054, 6.025], [4.38, 6.72, 11.541], [2.78, 1.459, 6.387], [3.699, 0.489, 10.38], [8.992, 4.563, 5.78], [8.191, 6.327, 13.502], [10.44, 6.802, 5.79], [7.135, 2.402, 12.07], [10.389, 5.257, 6.263], [2.344, 10.247, 11.071], [3.793, 6.082, 8.399], [1.498, 0.496, 12.137], [9.231, 3.608, 9.849], [7.534, 0.867, 11.57], [3.939, 5.173, 5.287], [8.042, 10.459, 7.777], [7.034, 8.044, 7.654], [0.086, 0.824, 7.714], [4.993, 6.322, 7.356], [9.786, 8.22, 6.149], [7.77, 4.099, 6.77], [8.149, 8.669, 9.921], [9.235, 4.966, 8.989], [5.056, 10.406, 9.686], [6.305, 4.276, 6.112], [5.329, 0.082, 6.393], [10.045, 2.372, 10.694], [7.97, 1.132, 6.665], [10.423, 5.112, 7.897], [2.796, 8.747, 11.479], [3.06, 8.02, 16.103], [10.362, 4.385, 19.626], [6.518, 7.833, 23.253], [10.515, 7.784, 19.538], [5.349, 9.405, 17.378], [6.898, 7.002, 14.068], [5.244, 11.126, 19.596], [0.769, 0.664, 14.902], [9.28, 2.582, 21.491], [2.56, 9.579, 22.879], [5.147, 0.83, 21.78], [2.107, 6.154, 14.93], [10.394, 4.332, 21.78], [4.108, 7.761, 17.944], [6.559, 6.076, 21.297], [11.035, 6.4, 17.217], [8.346, 5.872, 17.257], [1.227, 8.387, 14.757], [8.96, 7.828, 23.306], [3.708, 0.829, 23.304], [4.032, 6.08, 21.492], [2.976, 2.156, 18.65], [1.267, 7.832, 23.251], [2.496, 7.606, 19.081], [6.518, 4.329, 23.255], [1.31, 9.578, 21.294], [3.708, 4.329, 23.307], [2.56, 6.079, 22.879], [8.959, 0.829, 23.304], [7.812, 9.578, 22.881], [10.085, 1.986, 17.584], [2.561, 2.577, 22.88], [10.897, 9.533, 17.331], [1.309, 6.08, 21.293], [10.986, 0.765, 19.639], [1.292, 9.424, 19.173], [2.869, 9.93, 17.964], [4.031, 2.581, 21.491], [9.282, 9.579, 21.49], [9.28, 6.08, 21.489], [6.586, 9.516, 19.144], [5.252, 7.953, 19.575], [1.01, 3.737, 17.118], [8.504, 0.753, 15.194], [8.959, 4.331, 23.307], [6.558, 2.571, 21.298], [2.095, 9.919, 15.919], [1.308, 2.571, 21.295], [10.84, 5.192, 15.518], [3.354, 2.1, 13.603], [7.811, 2.578, 22.882], [4.142, 4.083, 18.435], [1.309, 2.044, 13.599], [1.171, 6.017, 19.15], [1.097, 2.69, 19.121], [9.224, 7.516, 17.494], [5.146, 4.331, 21.784], [4.377, 0.947, 17.86], [3.708, 7.829, 23.305], [6.559, 9.577, 21.297], [4.231, 5.796, 17.374], [10.397, 0.83, 21.778], [7.811, 6.079, 22.882], [4.031, 9.58, 21.49], [1.268, 4.331, 23.249], [5.146, 7.831, 21.781], [6.518, 0.831, 23.253], [1.267, 0.83, 23.251], [5.09, 2.784, 17.201], [9.161, 10.681, 16.869], [5.468, 4.368, 19.698], [10.397, 7.83, 21.778], [8.686, 8.779, 16.048], [3.759, 4.33, 15.028], [7.17, 2.619, 15.928], [10.348, 3.059, 16.78], [6.642, 3.062, 9.683], [3.256, 1.171, 16.026], [2.128, 7.469, 15.224], [9.544, 6.195, 14.364], [7.58, 10.916, 17.972], [2.409, 4.489, 19.34], [3.526, 9.96, 14.284], [6.408, 9.256, 14.984], [5.986, 3.826, 14.187], [7.737, 5.169, 19.425], [9.545, 3.558, 15.814], [7.989, 8.166, 18.883], [9.709, 9.411, 13.812]]}, "run_times": ["melt and quench of 2 cells with the learned potential PET-MAD, 64 runs (161 atoms): 2,542 to 6,473 s each on 4 vCPUs (AMD EPYC, Intel Xeon).", "r²SCAN relaxation, 127 runs (161 atoms): 115 to 875 s each on 16 vCPUs (AMD EPYC, Intel Xeon).", "HSE06 single point, 4 runs (161 atoms): 391 to 465 s each on 16 vCPUs (AMD EPYC)."]}